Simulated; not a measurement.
{"formula": "PbZrO3", "space_group": "Pnma", "property": "effective masses", "method": {"name": "r²SCAN without spin–orbit coupling or phonons, as the bare bands' conductivity masses, averaged over each edge's carriers at 300 K", "program": "The DFT code and BoltzTraP2 26.3.1", "known_error": "Without spin–orbit coupling, masses in compounds of Tl, Pb, Bi, Po or At can be far off, and in our tests on two lead chalcogenides were about four times the measured ones or more."}, "notes": ["A carrier's mass is the harmonic mean over directions.", "The distance to the next band is the least at one k-point, among the states within 0.1 eV of the edge.", "Spin–orbit coupling on its heavy atoms can change the masses markedly.", "Coordinates of k are in the reciprocal axes of the conventional cell.", "The remaining notes are on the crystal's structure and ground state.", "The gap in r²SCAN is typically 20 to 30% too narrow, by our tests.", "With spin–orbit coupling a gap in r²SCAN is usually too narrow, so it needn't be nearer the real one than the gap without."], "caution": "The crystal's structure or ground state is in some doubt; see the notes after the results.", "values": {"electron_mass_mₑ": 0.41, "electron_masses_by_direction_mₑ": {"along b": 0.28, "along c": 0.51, "along a": 0.57}, "electron_density_of_states_mass_mₑ": 0.42, "effective_density_of_conduction_states_at_300_K_per_cm3": 6.8e+18, "conduction_bottom_at": "Γ", "distance_to_the_next_conduction_band_eV": 0.46, "hole_mass_mₑ": 0.97, "hole_masses_by_direction_mₑ": {"along b": 0.8, "along c": 1.1, "along a": 1.1}, "hole_density_of_states_mass_mₑ": 2.0, "effective_density_of_valence_states_at_300_K_per_cm3": 7e+19, "valence_top_at": "zone-boundary point k = (0.5, 0, 0.5)", "distance_to_the_next_valence_band_eV": 0.0}, "structure": {"cell": {"a": 5.853, "b": 8.255, "c": 5.847}, "sites": [["Pb", "4c", 0.0132, 0.25, 0.4924], ["Zr", "4a", 0, 0, 0], ["O", "4c", 0.4916, 0.25, 0.5703], ["O", "8d", 0.2177, 0.5379, 0.7173]], "relaxed_in": "r²SCAN", "starting_structure": "a calculated one from the Materials Project"}, "ground_state": {"method": "r²SCAN", "program": "dft", "energy_above_hull_meV_per_atom": 46, "magnetic_order": "none"}, "notes_on_the_results": {"notes": ["Two bands meet at the valence top.", "The remaining notes are on the crystal's structure and ground state.", "Another structure of this formula, a measured one (COD 2003071) in space group Pbam, lies 12 meV per atom below the crystal."]}, "run_times": {"this_property": ["r²SCAN single point with band energies, 6 runs (20 atoms, 36 k-points): from 8 s (bands at 45 k-points) to 20 s (bands at 320 k-points) on 16 vCPUs (AMD EPYC), summing to 88 s.", "BoltzTraP2, band interpolation and Boltzmann transport (20 atoms, 4 bands, 590 irreducible k-points): 18 s on 4 vCPUs (Intel Xeon).", "Together these used 25 vCPU-minutes."]}}